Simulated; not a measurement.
{"formula": "NaMoSi2O6", "space_group": "C2/c", "property": "refractive index and optical absorption", "method": {"name": "r²SCAN+U by independent particles, moved to HSE06's gap, without excitons, local fields, phonons or spin–orbit coupling", "program": "our DFT code", "known_error": "We have no test on magnets, and in our tests on 54 other crystals with direct gaps over 1.2 eV, it missed the refractive index measured below the gap by 3% on average."}, "notes": ["In a magnet one shift for all transitions is crude, and those within an ion's own shell, which colour many such crystals, are missing.", "The onsets share the error of HSE06's gap. In our one test on a magnet of a 4d or 5d metal HSE06's gap was about 2 eV wider than the measured one, and in 44 magnetic insulators of 3d metals it missed by 0.7 eV on average.", "The remaining notes are on the crystal's structure and ground state.", "In r²SCAN+U, our DFT code puts Mo₂O₃, of which our lists have no measured sample, 0.2 eV per Mo below a mixture of Mo and MoO₂, with the metal at its fitted energy. VASP, whose U acts on other orbitals, puts it 0.1 eV above. So the energy of a reaction in which trivalent Mo changes its valence is unsure by a few tenths of an eV per Mo, which can bear on the energy above the hull.", "The gap in r²SCAN+U may be too narrow, but a U on Mo or W can also open a gap in a crystal that is really a metal.", "r²SCAN+U can choose the wrong magnetic order, or give one to a crystal that really has none."], "caution": "Some of these results are doubtful; see the notes after them.", "structure": {"cell": {"a": 9.697, "b": 9.366, "c": 4.95, "beta": 98.33}, "sites": [["Na", "4e", 0, 0.0863, 0.25], ["Mo", "4e", 0, 0.7214, 0.25], ["Si", "8f", 0.2038, 0.4086, 0.2875], ["O", "8f", 0.1193, 0.2811, 0.1352], ["O", "8f", 0.1306, 0.1109, 0.6643], ["O", "8f", 0.1548, 0.4429, 0.5977]], "relaxed_in": "r²SCAN+U (U = 2.7 eV on Mo)", "starting_structure": "a calculated one from the Alexandria database"}, "values": {"refractive_index_at_long_wavelengths": 1.81, "electronic_permittivity": 3.26, "refractive_index_at_589_nm": 1.83, "refractive_index_at_589_nm_by_polarisation": {"at 41° from a": 1.81, "at 6° from b": 1.82, "at 49° from c": 1.87}, "birefringence_at_long_wavelengths": 0.049, "birefringence_at_589_nm": 0.053, "abbe_number": 41, "onset_of_direct_absorption_at_1_per_μm_eV": 4.24, "onset_above_band_gap_eV": 0.48, "onset_of_direct_absorption_at_10_per_μm_eV": 6.06, "direct_absorption_at_589_nm_per_μm": 0, "efficiency_of_an_ideal_solar_cell_0.5_μm_thick_by_direct_absorption_percent": 0.0}, "ground_state": {"method": "r²SCAN+U", "program": "our DFT code", "energy_above_hull_meV_per_atom": 65, "magnetic_order": "antiferromagnetic"}, "notes_on_the_results": {"notes": ["Every transition is moved up by 0.09 eV, which makes the least direct gap 3.79 eV, as in HSE06. The band gap in HSE06 is 3.76 eV, and without phonons nothing is absorbed between the two.", "The transition across r²SCAN+U's least direct gap is forbidden or nearly so: its Kane energy 2|p|²/m is under 0.01 eV. The first transition at that point whose mean Kane energy is 1 eV or more lies 2.67 eV higher.", "Direct absorption that is under 1 per μm, but can still matter in a thick piece, begins at the least direct gap of 3.79 eV.", "Some polarisation reaches 1 per μm at 3.93 eV, and at 4.33 eV all of them do, a spread of 0.40 eV. The first polarisation lies at 31° from a and the last at 37° from a, 37° apart. In between, the strongest absorption falls back to 0.76 per μm, at 4.09 eV.", "Up to 11 eV, the mean ε₂, smoothed by 0.1 eV, has peaks of 3.0 at 8.3 eV and 3.1 at 10.0 eV.", "HSE06 can hold up moments and open a false gap in a compound of a 4d or 5d metal that is really a metal, as many ruthenates and molybdates are."]}, "run_times": {"this_property": ["Our DFT code, HSE06 single point with band energies (40 atoms, 18 k-points, bands at 7 k-points, spin-polarised): 1.8 min on 16 vCPUs (Intel Xeon).", "Our DFT code, PBEsol+U single point (40 atoms, 8 k-points, spin-polarised): 13 s on 4 vCPUs (Intel Xeon).", "Our DFT code, HSE06 single point (40 atoms, 18 k-points, spin-polarised): 92 s on 16 vCPUs (Intel Xeon).", "Our DFT code, r²SCAN+U single point with independent-particle optics (40 atoms, 96 k-points, 24-point k-mesh for the optics, 258 bands, k·p interpolation between the k-points, spin-polarised): 3.5 min on 16 vCPUs (Intel Xeon).", "Our DFT code, r²SCAN+U single point with independent-particle optics (40 atoms, 96 k-points, 1 k-point for the optics, 83 empty bands, spin-polarised): 42 s on 16 vCPUs (AMD EPYC).", "Together these used 2.0 vCPU-hours."]}}